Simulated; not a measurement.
{"formula": "VSi2", "space_group": "P6_422", "property": "magnetic ground state among collinear orders", "method": {"name": "r²SCAN", "program": "dft", "known_error": "On metals of V to Ni other than oxides and halides in our tests, it told rightly whether a magnet has a net moment or is an antiferromagnet in 82 of 96, made strong magnets' net moments 14% too large on average, and gave moments to 13 of 22 that have no magnetic order."}, "notes": ["The moments are spins alone, and a site's is that within a sphere whose radius is about 0.4 of its atom's shortest bond.", "The polarisation is averaged over about 0.1 eV.", "Moments that are too large can reverse the polarisation's sign, as they do in iron.", "In our tests r²SCAN made most magnetic metals' net moments too large, a few by over half. A weak moment can be several times too large, and even a large one may not be real."], "caution": "Some of these results are doubtful; see the notes after them.", "values": {"magnetic_order": "ferromagnetic", "kind_of_order_is_decided_in_this_method": false, "net_moment_μB_per_formula_unit": 0.19, "magnetisation_T": 0.06, "site_moments_μB": {"V": 0.18}, "spin_polarisation_at_fermi_level_percent": 16, "list_of_orders": [{"order": "parallel spins", "energy_meV_per_magnetic_atom": 0}, {"order": "no moments", "energy_meV_per_magnetic_atom": 2.7}]}, "structure": {"cell": {"a": 4.53, "c": 6.325}, "sites": [["V", "3c", 0.5, 0, 0], ["Si", "6i", 0.1626, 0.3252, 0]], "relaxed_in": "r²SCAN", "starting_structure": "a measured one from the Crystallography Open Database"}, "ground_state": {"method": "r²SCAN", "program": "dft", "energy_above_hull_meV_per_atom": 0}, "notes_on_the_results": {"notes": ["By their coarse meshes of k-points, the list's energies can be several meV off.", "The magnetic order is undecided, since the lowest states are too close to rank with confidence. The values are for one of them. DFT often gives a metal weak moments that the real one lacks, so this one's may not be real.", "This is the lowest state found from seven collinear starts. The list's distances and energies, per V, are from rougher runs with fewer k-points, on the structure relaxed from parallel spins. With the full k-points, and relaxed only where that promised a gain, the best other state lies 1.1 meV per V higher."]}}